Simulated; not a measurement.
{"formula": "Li3TaO4", "space_group": "C2/c", "property": "elastic stiffness", "method": {"name": "r²SCAN, from the stresses under strains of about 1% with the atoms relaxed, at 0 K", "program": "dft", "known_error": "In our tests of r²SCAN on semiconductors and insulators without moments, the bulk modulus was typically 6% from the measured one (167 crystals), and the shear modulus 4%, mostly too high (57)."}, "notes": ["The constants are the independent ones, in Voigt's notation, with x along a and y in the plane of a and b.", "The first three moduli are a polycrystal's, as Hill's means of Reuss's and Voigt's bounds, and they give the sound speeds and the Debye temperature. The hydrostatic bulk modulus is a single crystal's, in the limit of zero pressure. The minimum conductivity is Cahill's estimate of what vibrations alone would carry in the same solid fully disordered, at high temperature, and isn't the crystal's.", "An elastically stable crystal can still have unstable vibrations.", "The values leave out spin–orbit coupling.", "The remaining notes are on the crystal's structure and ground state.", "In a wide-gap oxide of Ti, V, Nb, Ta, Mo or W, the gap in r²SCAN is typically 0 to 15% below the measured edge of absorption, by our tests."], "values": {"bulk_modulus_GPa": 102, "shear_modulus_GPa": 64.9, "young_modulus_GPa": 161, "poisson_ratio": 0.24, "elastically_stable": true, "elastic_constants_GPa": {"C11": 145, "C12": 72.9, "C13": 79.9, "C22": 146, "C23": 78.0, "C33": 169, "C44": 94.6, "C55": 96.2, "C66": 88.3, "C15": -10.6, "C25": -2.5, "C35": -15.9, "C46": -1.6}, "density_g_per_cm3": 5.93, "hydrostatic_bulk_modulus_GPa": 101, "bulk_modulus_bounds_GPa": [101, 102], "shear_modulus_bounds_GPa": [58.6, 71.2], "universal_anisotropy_index": 1.1, "bulk_over_shear_modulus": 1.57, "young_moduli_along_x_y_z_GPa": [95.6, 97.8, 111], "linear_compressibilities_along_x_y_z_per_TPa": [3.72, 3.63, 2.56], "longitudinal_sound_speed_km_per_s": 5.63, "transverse_sound_speed_km_per_s": 3.31, "mean_sound_speed_km_per_s": 3.67, "debye_temperature_K": 519, "minimum_lattice_thermal_conductivity_W_per_m_K": 1.5}, "structure": {"cell": {"a": 8.481, "b": 8.495, "c": 9.28, "beta": 117.08}, "sites": [["Li", "8f", 0.0411, 0.1021, 0.1251], ["Li", "8f", 0.1809, 0.3767, 0.3636], ["Li", "8f", 0.1868, 0.1186, 0.8863], ["Ta", "8f", 0.0796, 0.3583, 0.6248], ["O", "8f", 0.0578, 0.3905, 0.1126], ["O", "8f", 0.0605, 0.1373, 0.6178], ["O", "8f", 0.1657, 0.3761, 0.8625], ["O", "8f", 0.1956, 0.1249, 0.3678]], "relaxed_in": "r²SCAN", "starting_structure": "a measured one from the Crystallography Open Database"}, "ground_state": {"method": "r²SCAN", "program": "dft", "energy_above_hull_meV_per_atom": 0, "magnetic_order": "none"}, "run_times": {"this_property": ["r²SCAN relaxation in a fixed cell for the elastic constants, 9 runs (32 atoms, 64 k-points): from 26 s (2 steps) to 3.9 min (9 steps) on 16 vCPUs, summing to 16 min."]}}